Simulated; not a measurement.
{"formula": "Rb2Ni3S4", "space_group": "Fmmm", "property": "elastic stiffness", "method": {"name": "r²SCAN, from the stresses under strains of about 1% with the atoms relaxed, at 0 K", "program": "dft", "known_error": "In our tests of r²SCAN on semiconductors and insulators without moments, the bulk modulus was typically 6% from the measured one (167 crystals), and the shear modulus 4%, mostly too high (57)."}, "notes": ["The constants are the independent ones, in Voigt's notation, with x along a and y in the plane of a and b.", "The first three moduli are a polycrystal's, as Hill's means of Reuss's and Voigt's bounds, and they give the sound speeds and the Debye temperature. The hydrostatic bulk modulus is a single crystal's, in the limit of zero pressure. The minimum conductivity is Cahill's estimate of what vibrations alone would carry in the same solid fully disordered, at high temperature, and isn't the crystal's.", "An elastically stable crystal can still have unstable vibrations."], "caution": "Some of these results are doubtful; see the notes after them.", "structure": {"cell": {"a": 5.865, "b": 9.934, "c": 13.804}, "sites": [["Rb", "8i", 0, 0, 0.3383], ["Ni", "4a", 0, 0, 0], ["Ni", "8e", 0.25, 0.25, 0], ["S", "16m", 0, 0.1677, 0.1037]], "relaxed_in": "r²SCAN", "starting_structure": "a calculated one from the Materials Project"}, "values": {"bulk_modulus_GPa": 29.3, "shear_modulus_GPa": 12.8, "young_modulus_GPa": 33.5, "poisson_ratio": 0.31, "elastically_stable": true, "elastic_constants_GPa": {"C11": 77.4, "C12": 38.2, "C13": 12.0, "C22": 80.2, "C23": 12.8, "C33": 27.8, "C44": 5.0, "C55": 12.0, "C66": 16.4}, "density_g_per_cm3": 3.93, "hydrostatic_bulk_modulus_GPa": 23.9, "bulk_modulus_bounds_GPa": [23.9, 34.6], "shear_modulus_bounds_GPa": [10.8, 14.8], "universal_anisotropy_index": 2.3, "bulk_over_shear_modulus": 2.29, "young_moduli_along_x_y_z_GPa": [57.9, 59.5, 25.2], "linear_compressibilities_along_x_y_z_per_TPa": [5.72, 4.74, 31.3], "longitudinal_sound_speed_km_per_s": 3.44, "transverse_sound_speed_km_per_s": 1.81, "mean_sound_speed_km_per_s": 2.02, "debye_temperature_K": 213, "minimum_lattice_thermal_conductivity_W_per_m_K": 0.49}, "ground_state": {"method": "r²SCAN", "program": "dft", "energy_above_hull_meV_per_atom": 0, "magnetic_order": "none"}, "notes_on_the_results": {"notes": ["The crystal is so anisotropic that its polycrystal's moduli are only a rough guide.", "The remaining notes are on the crystal's structure and ground state.", "At its size, the gap in r²SCAN is typically 20 to 40% too narrow, by our tests, and can be under half the real one."]}, "run_times": {"this_property": ["r²SCAN relaxation in a fixed cell for the elastic constants, 6 runs (9 atoms, 5×5×5 k-mesh): from 9 s (3 steps) to 12 s (4 steps) on 16 vCPUs (AMD EPYC), summing to 63 s.", "r²SCAN relaxation in a fixed cell for the elastic constants (9 atoms, 5×5×5 k-mesh, 1 step): 10 s on 4 vCPUs (AMD EPYC).", "Together these used 17 vCPU-minutes."]}}